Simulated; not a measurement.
{"formula": "C16H20S2", "space_group": "C222_1", "property": "orbital make-up of the electronic states", "method": {"name": "r²SCAN+rVV10, with Löwdin's projections of the states", "program": "our DFT code", "known_error": "In our tests on 61 crystals, our DFT code and VASP agreed within 0.05 eV on a centre and 1 point on a share nine times in ten, but another choice of orbitals often changes a share by 10 to 60% of itself, and typically moves a centre by 0.1 eV, or by 0.3 for an early metal's d and 0.7 for a metal's p."}, "notes": ["Our DFT code projects the states on free atoms' orbitals, made orthogonal by Löwdin's method, and our own script averages over energy, so counts and shares are approximate.", "A shell's centre is the mean energy of the middle 80% of its filled states, over all its element's atoms, and its marks are the means around their 10% and 90% points. Its count includes its share of the bonds, so a formally empty shell has one too.", "Energies are from the valence-band top, and states are counted down to −12 eV, or −17 for C 2p and S 3p. A shell may have gaps between its marks, so its centre is a mean and needn't be a level. Weight in a distant band can pull a mark far out, and the centre too.", "The shares of the highest filled and the lowest empty state are means over any states that are degenerate with them. Those within 0.3 eV can differ, since a flatter band nearby can outweigh that state.", "The rest of the states lies in shells that aren't named, such as most elements' outer s, or in no orbital, as between the atoms."], "caution": "The crystal's structure or ground state is in some doubt; see the notes after the results.", "values": {"filled_shells": {"C 2p": {"electrons_per_atom": 3.1, "centre_eV": -5.83, "lower_mark_eV": null, "upper_mark_eV": -2.5}, "H 1s": {"electrons_per_atom": 0.7, "centre_eV": -5.87, "lower_mark_eV": -10.6, "upper_mark_eV": -2.8}, "S 3p": {"electrons_per_atom": 4.1, "centre_eV": -3.91, "lower_mark_eV": -8.9, "upper_mark_eV": -0.7}}, "shares_within_0.3_eV_of_the_valence_band_top_percent": {"C 2p": 48, "S 3p": 45, "H 1s": 1, "the rest": 5}, "shares_within_0.3_eV_of_the_conduction_band_bottom_percent": {"S 3p": 44, "C 2p": 41, "H 1s": 3, "the rest": 12}, "shares_of_the_highest_filled_state_percent": {"C 2p": 50, "S 3p": 44, "H 1s": 1, "the rest": 5}, "shares_of_the_lowest_empty_state_percent": {"S 3p": 43, "C 2p": 40, "H 1s": 4, "the rest": 13}}, "structure": {"cell": {"a": 7.405, "b": 9.689, "c": 18.004}, "sites": [["C", "8c", 0.0397, 0.1424, 0.3763], ["C", "8c", 0.0875, 0.0019, 0.4113], ["C", "8c", 0.1037, 0.4343, 0.9237], ["C", "8c", 0.1411, 0.0965, 0.6526], ["C", "8c", 0.1342, 0.4019, 0.8433], ["C", "8c", 0.1955, 0.4634, 0.1948], ["C", "8c", 0.2091, 0.2028, 0.3381], ["C", "8c", 0.2503, 0.018, 0.461], ["H", "8c", 0.0106, 0.213, 0.0812], ["H", "8c", 0.0278, 0.0401, 0.9416], ["H", "8c", 0.0125, 0.3617, 0.8168], ["H", "8c", 0.025, 0.1097, 0.6894], ["H", "8c", 0.0699, 0.1265, 0.1637], ["H", "8c", 0.0834, 0.3903, 0.1951], ["H", "8c", 0.1742, 0.1978, 0.6296], ["H", "8c", 0.1832, 0.2247, 0.2795], ["H", "8c", 0.2292, 0.4855, 0.2528], ["H", "8c", 0.2485, 0.2999, 0.3644], ["S", "8c", 0.1077, 0.4125, 0.5329]], "relaxed_in": "r²SCAN+rVV10", "starting_structure": "a measured one from the Crystallography Open Database"}, "ground_state": {"method": "r²SCAN+rVV10", "program": "our DFT code", "energy_above_hull_meV_per_atom": 116, "magnetic_order": "none"}, "notes_on_the_results": {"notes": ["Part of C 2p lies far down, among the s bands, which pull its lower mark down to −11.7 eV, so that isn't given as a value.", "The remaining notes are on the crystal's structure and ground state.", "In our tests on crystals of molecules, so narrow a gap in r²SCAN+rVV10 was typically 25 to 40% narrower than HSE06's, which may itself be too narrow."]}, "run_times": {"this_property": ["Our DFT code, r²SCAN+rVV10 single point with density of states (76 atoms, 75 k-points, 300-point k-mesh for the density of states): 1.9 min on 16 vCPUs (AMD EPYC)."]}}